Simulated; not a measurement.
{"formula": "RbAgH2Cl4", "space_group": "I222", "property": "effective masses", "method": {"name": "r²SCAN+rVV10 without spin–orbit coupling or phonons, as the bare bands' conductivity masses, averaged over each edge's carriers at 300 K", "program": "The DFT code and BoltzTraP2 26.3.1", "known_error": "We have no test on bands as narrow as its holes', whose masses depend strongly on the functional, and whose real carriers often hop as small polarons, while in our tests the electrons' masses of 12 semiconductors were 8% off HSE06's."}, "notes": ["A carrier's mass is the harmonic mean over directions.", "The distance to the next band is the least at one k-point, among the states within 0.1 eV of the edge.", "Coordinates of k are in the reciprocal axes of the conventional cell.", "The remaining notes are on the crystal's structure and ground state.", "r²SCAN+rVV10 puts Cu's and Ag's filled d levels too high, so such a compound's gap is typically 1 to 2 eV too narrow, and can close."], "structure": {"cell": {"a": 5.975, "b": 7.482, "c": 8.161}, "sites": [["Rb", "2a", 0, 0, 0], ["Ag", "2c", 0, 0, 0.5], ["H", "4j", 0, 0.5, 0.184], ["Cl", "8k", 0.1941, 0.3611, 0.8093]], "relaxed_in": "r²SCAN+rVV10", "starting_structure": "a calculated one from the Alexandria database"}, "values": {"electron_mass_mₑ": 0.48, "electron_masses_by_direction_mₑ": {"along a": 0.44, "along c": 0.48, "along b": 0.53}, "electron_density_of_states_mass_mₑ": 0.47, "effective_density_of_conduction_states_at_300_K_per_cm3": 8.2e+18, "conduction_bottom_at": "Γ", "distance_to_the_next_conduction_band_eV": 2.58, "hole_mass_mₑ": 5.7, "hole_masses_by_direction_mₑ": {"along c": 4.6, "along b": 6.0, "along a": 7.3}, "hole_density_of_states_mass_mₑ": 5.3, "effective_density_of_valence_states_at_300_K_per_cm3": 3e+20, "valence_top_at": "zone-boundary point k = (0, 0, 1)", "distance_to_the_next_valence_band_eV": 0.52}, "ground_state": {"method": "r²SCAN+rVV10", "program": "dft", "energy_above_hull_meV_per_atom": 32, "magnetic_order": "none"}, "run_times": {"this_property": ["r²SCAN+rVV10 single point with band energies, 3 runs (8 atoms, 45 k-points): from 11 s (bands at 59 k-points) to 29 s (bands at 88 k-points) on 4 vCPUs (Intel Xeon), summing to 55 s.", "r²SCAN+rVV10 single point with band energies, 3 runs (8 atoms, 45 k-points): from 14 s to 16 s (both of those: bands at 320 k-points) on 16 vCPUs (Intel Xeon), summing to 45 s.", "BoltzTraP2, band interpolation and Boltzmann transport (8 atoms, 2 bands, 407 irreducible k-points): 13 s on 4 vCPUs (Intel Xeon).", "Together these used 17 vCPU-minutes."]}}